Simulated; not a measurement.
{"reaction": "Ga(NEtMe)3 + H2O → Ga(NEtMe)2(OH) + HNEtMe", "what": "Exchange of NEtMe in tris(ethylmethylamido)gallium with H2O, in the gas", "ligands": {"NEtMe": "ethylmethylamido", "OH": "hydroxo"}, "about": "Each species is calculated as one uncharged molecule in vacuum, in its lowest form found, whatever its form in a real solid, liquid or vapour. Molecules are chosen to fill series, and some have never been made.", "series": ["Exchange of NEtMe in M(NEtMe)3 with H2O, in the gas", "Exchange of X in GaX3 with H2O, in the gas", "Exchange of NEtMe in Ga(NEtMe)3 with a co-reactant, in the gas"], "method": {"program": "The DFT code, in Gaussian basis sets, with all electrons and scalar relativity (X2C).", "structures": "Shapes, conformers and spins were searched with the learned potential OrbMol-v2. The lowest few of each spin were then relaxed in PBE0-D3(BJ), which also gave the harmonic vibrations. That used x2c-TZVPPall on C and H, and the energies' basis on other atoms.", "energies": "Single points on those structures, each with a search for lower electronic states, in x2c-TZVPPall (quadruple zeta from K on) with added diffuse functions, and with no counterpoise correction. Open shells are unrestricted, and so is a singlet where that lowers it. Each species has the spin that is lowest in ωB97M-V, which is the main method. ωB97M(2) is a double hybrid.", "CCSD(T)": "On restricted Hartree–Fock orbitals, in x2c-TZVPPall, plus MP2's change on going to x2c-QZVPPall with added diffuse functions. Hf to Hg instead have cc-pwCVTZ-PP and cc-pwCVQZ-PP, with core potentials. The valence is correlated, with any shells just under it, and the rest is frozen. It isn't extrapolated to a complete basis.", "thermal_terms": "An ideal gas at 1 bar, of rigid rotors with PBE0-D3(BJ)'s unscaled harmonic vibrations. The entropy of modes under about 100 cm⁻¹ is damped by Grimme's formula. Only one conformer counts, so entropies and free energies of floppy molecules are rough. All the methods share these terms, and the spin–orbit shift.", "charges_and_bond_orders": "Intrinsic charges and spin populations come from the DFT code's own form of intrinsic atomic orbitals, and bond orders are Wiberg–Mayer indices in similar orbitals.", "spin_orbit_coupling": "Only degenerate radicals' first-order lowering is counted, from their PBE0 orbitals, or for a free atom from the DFT code's built-in PBE atom."}, "check_against_measurements": "This reaction counts as unchecked, as the check had too few cases like it. On 30 measured exchange enthalpies (nearly all the mean, per ligand, of replacing all of a centre's halides, methyls or hydrides with HF or water), ωB97M-V is off by a mean of 5 kJ/mol (11%), and passes the marks that were set beforehand.", "check_of_the_search": "Of 139 random reactions that were searched again, with 2.5 times the effort and other random starts, 0 of 263 species and 2 of 32 saddles came out over 4 kJ/mol lower. The largest fall in a barrier was 41 kJ/mol (13%). The reaction enthalpies moved by a mean of 0.1 kJ/mol (0.04%). That leaves out 1 whose repeat hadn't ended.", "products_less_reactants": {"enthalpy_at_298_K_kJ_per_mol": {"ωB97M-V": -27.4, "PBE0-D3(BJ)": -26.9, "r²SCAN-D4": -30.9, "ωB97M(2)": -28.8, "CCSD(T)": -25.7}, "agreement": "The 5 values agree on its sign. They span 5 kJ/mol, or 19% of ωB97M-V's.", "its_parts_kJ_per_mol": {"ωB97M-V electronic energy": -30.6, "spin–orbit shift": 0.0, "PBE0-D3(BJ) zero-point energy": 7.0, "heating to 298 K": -3.9}, "PBE0-D3(BJ)_entropy_at_298_K_J_per_mol_K": 43, "ωB97M-V_Gibbs_energy_at_1_bar_kJ_per_mol": {"298 K": -40, "500 K": -50, "700 K": -59}, "D3(BJ)_dispersion's_part_of_PBE0's_value_kJ_per_mol": 14.9}, "barrier": {"path": "One step, in the reactant's spin, in which one molecule of the co-reactant binds to the centre, and passes a hydrogen to the leaving ligand's donor atom. No other mechanism was searched, and one may be faster. Any complex of the two reactants isn't calculated here. Where a Lewis acid meets a base such as NH3 or H2O, the barrier from their complex can be higher by 100 kJ/mol or more.", "search": "It's the lowest found in 48 tries with the learned potential OrbMol-v2, refined in PBE0-D3(BJ). Only the potential's own saddle, which lies close by, was followed downhill to both sides.", "check_against_measurements": "This kind of step is unchecked, as the check had no such case. A check on 9 measured activation energies (of β-hydride elimination from alkyls of B, Al and Ga, and of the decay of SiH4, Si2H6 and GeH4) missed its marks, as only 5 gave a saddle in PBE0. With ωB97M-V added for such saddles, 9 of the same cases give one, and ωB97M-V is off by a mean of 10 kJ/mol (6.3%), and most on Si2H6, whose saddle lies under its products. Its changes between like molecules are 83% off, and too few are clear for a verdict.", "notes": ["The saddle lies below the separate reactants, which first bind to each other.", "In enthalpy the saddle lies below the separate products, so parting those takes more than this barrier."], "from_the_separate_reactants_to_the_saddle_without_tunnelling": {"enthalpy_at_298_K_kJ_per_mol": {"ωB97M-V": -27.7, "PBE0-D3(BJ)": -32.4, "r²SCAN-D4": -39.3, "ωB97M(2)": -24.9, "CCSD(T)": -24.0}, "agreement": "The 5 values agree on its sign. They span 15 kJ/mol, or 55% of ωB97M-V's.", "its_parts_kJ_per_mol": {"ωB97M-V electronic energy": -22.0, "spin–orbit shift": 0.0, "PBE0-D3(BJ) zero-point energy": 0.0, "heating to 298 K": -5.7}, "PBE0-D3(BJ)_entropy_at_298_K_J_per_mol_K": -163, "ωB97M-V_Gibbs_energy_at_1_bar_kJ_per_mol": {"298 K": 21, "500 K": 55, "700 K": 88}, "D3(BJ)_dispersion's_part_of_PBE0's_value_kJ_per_mol": -14.5}, "saddle_in_PBE0-D3(BJ)": {"imaginary_wavenumber_cm⁻¹": 700, "breaking": [{"bond": "O–H", "length_Å": 1.125, "order": 0.5}, {"bond": "Ga–N", "length_Å": 1.962, "order": 0.63}], "forming": [{"bond": "N–H", "length_Å": 1.428, "order": 0.32}, {"bond": "Ga–O", "length_Å": 2.061, "order": 0.38}], "moving_hydrogen's_intrinsic_charge_e": 0.36, "centre's_intrinsic_charge_e": 0.96, "atoms_Å": "Ga 0.000 0.000 0.000; C 1.730 -1.138 -2.836; C 0.441 -1.762 -2.326; N -0.483 -0.820 -1.716; C -1.182 0.002 -2.688; H 2.370 -1.892 -3.300; H 2.285 -0.685 -2.012; H 1.536 -0.366 -3.583; H 0.689 -2.532 -1.590; H -0.071 -2.276 -3.151; H -1.861 0.684 -2.174; H -1.771 -0.626 -3.367; H -0.509 0.610 -3.304; C 3.600 0.207 0.777; C 2.333 0.053 1.610; N 1.312 -0.783 1.025; C 1.616 -2.186 1.032; H 3.374 0.690 -0.178; H 4.339 0.819 1.299; H 4.061 -0.760 0.565; H 2.603 -0.350 2.598; H 1.911 1.046 1.791; H 2.438 -2.477 0.359; H 0.744 -2.775 0.737; H 1.899 -2.519 2.041; C -1.207 1.615 2.376; C -0.558 2.496 1.330; N -0.331 1.810 0.083; C 0.280 2.663 -0.902; H -2.156 1.217 2.013; H -1.395 2.179 3.291; H -0.563 0.770 2.636; H -1.204 3.368 1.141; H 0.383 2.910 1.738; H 1.247 3.079 -0.573; H -0.369 3.518 -1.142; H 0.460 2.122 -1.834; O -1.701 -1.114 0.341; H -1.382 -1.311 -0.720; H -1.601 -1.878 0.911"}}, "rates": {"method": "Transition-state theory for this one path, with no tunnelling or recrossing, for a free precursor molecule in 100 Pa of the co-reactant. It's capped where the step or its reverse would outrun the collisions of hard spheres 5 Å across. Where the two bind by over about 90 kJ/mol, most of the precursor can be held as their complex, and reacts more slowly than this. It's the forward rate alone, in the high-pressure limit, so a small molecule at a reactor's pressure can be far slower, and a surface far faster. The rates aren't checked against measurements, and an error of 10 kJ/mol changes one 8-fold at 300 °C. The methods share their entropies, whose error can be tenfold too, and isn't in the spread.", "200 °C": {"log10_of_the_rate_per_s": {"ωB97M-V": 4.4, "PBE0-D3(BJ)": 5.0, "r²SCAN-D4": 5.7, "ωB97M(2)": 4.1, "CCSD(T)": 4.0}, "spread_across_methods_in_powers_of_ten": 1.7, "in_ωB97M-V": {"set_by": "the saddle", "ΔH_kJ_per_mol": -28, "log10_of_the_prefactor_of_exp(−ΔH/RT)_per_s": 1.4}}, "300 °C": {"log10_of_the_rate_per_s": {"ωB97M-V": 4.0, "PBE0-D3(BJ)": 4.4, "r²SCAN-D4": 5.0, "ωB97M(2)": 3.7, "CCSD(T)": 3.6}, "spread_across_methods_in_powers_of_ten": 1.4, "in_ωB97M-V": {"set_by": "the saddle", "ΔH_kJ_per_mol": -27, "log10_of_the_prefactor_of_exp(−ΔH/RT)_per_s": 1.5}}, "400 °C": {"log10_of_the_rate_per_s": {"ωB97M-V": 3.6, "PBE0-D3(BJ)": 4.0, "r²SCAN-D4": 4.5, "ωB97M(2)": 3.4, "CCSD(T)": 3.4}, "spread_across_methods_in_powers_of_ten": 1.2, "in_ωB97M-V": {"set_by": "the saddle", "ΔH_kJ_per_mol": -27, "log10_of_the_prefactor_of_exp(−ΔH/RT)_per_s": 1.6}}}, "species": [{"species": "Ga(NEtMe)3", "name": "tris(ethylmethylamido)gallium", "formula": "C9H24GaN3", "spin": "singlet", "starts_relaxed": {"by the learned potential": 60, "by DFT, until clearly higher": 2}, "in_PBE0-D3(BJ)": {"bonds_to_the_centre": [{"ligand": "NEtMe", "count": 2, "distances_Å": {"Ga–N": 1.817}, "bond_order": 0.93, "relaxed_force_constant_N_per_m": 356, "ligand's_intrinsic_charge_e": -0.3}, {"ligand": "NEtMe", "count": 1, "distances_Å": {"Ga–N": 1.83}, "bond_order": 0.9, "relaxed_force_constant_N_per_m": 321, "ligand's_intrinsic_charge_e": -0.31}], "angles_degrees": {"N–Ga–N": [117, 121, 123]}, "centre's_charge_e": {"intrinsic": 0.92, "Bader": 1.67}, "dipole_moment_D": 0.27, "highest_filled_level_eV": -5.69, "orbital_gap_eV": 5.46, "zero_point_energy_kJ_per_mol": 869.7, "entropy_at_298_K_J_per_mol_K": 589, "strongest_harmonic_infrared_bands_[cm⁻¹,km/mol]": [[1033, 135], [1240, 111], [1258, 106], [2959, 296], [2967, 213]], "atoms_Å": "Ga 0.000 0.000 0.000; C -0.240 -2.823 -2.741; C -0.984 -2.213 -1.561; N -0.820 -0.787 -1.418; C -1.457 -0.004 -2.445; H -0.394 -3.903 -2.775; H 0.833 -2.631 -2.663; H -0.585 -2.411 -3.691; H -0.653 -2.699 -0.640; H -2.056 -2.451 -1.660; H -1.366 1.062 -2.227; H -2.530 -0.236 -2.527; H -1.015 -0.165 -3.436; C 1.571 -3.377 1.260; C 1.914 -2.087 0.527; N 1.206 -0.921 0.999; C 1.602 -0.466 2.307; H 0.505 -3.598 1.177; H 2.130 -4.217 0.841; H 1.817 -3.315 2.321; H 2.999 -1.914 0.606; H 1.708 -2.217 -0.538; H 1.397 -1.206 3.091; H 1.058 0.441 2.572; H 2.678 -0.239 2.348; C -2.757 1.543 0.519; C -1.551 2.435 0.304; N -0.301 1.740 0.481; C 0.818 2.622 0.691; H -2.768 0.707 -0.183; H -3.683 2.104 0.379; H -2.753 1.135 1.532; H -1.621 2.918 -0.687; H -1.590 3.258 1.032; H 0.667 3.250 1.580; H 0.991 3.302 -0.158; H 1.738 2.053 0.842"}}, {"species": "H2O", "name": "water", "formula": "H2O", "smiles": "O", "spin": "singlet"}, {"species": "Ga(NEtMe)2(OH)", "name": "bis(ethylmethylamido)(hydroxo)gallium", "formula": "C6H17GaN2O", "spin": "singlet", "starts_relaxed": {"by the learned potential": 40, "by DFT, until clearly higher": 3}, "in_PBE0-D3(BJ)": {"bonds_to_the_centre": [{"ligand": "NEtMe", "count": 2, "distances_Å": {"Ga–N": 1.803}, "bond_order": 0.95, "relaxed_force_constant_N_per_m": 382, "ligand's_intrinsic_charge_e": -0.29}, {"ligand": "OH", "count": 1, "distances_Å": {"Ga–O": 1.786}, "bond_order": 0.84, "relaxed_force_constant_N_per_m": 356, "ligand's_intrinsic_charge_e": -0.45}], "angles_degrees": {"N–Ga–N": [127], "N–Ga–O": [113, 120]}, "centre's_charge_e": {"intrinsic": 1.04, "Bader": 1.73}, "dipole_moment_D": 1.85, "highest_filled_level_eV": -5.91, "orbital_gap_eV": 5.47, "zero_point_energy_kJ_per_mol": 615.6, "entropy_at_298_K_J_per_mol_K": 512, "strongest_harmonic_infrared_bands_[cm⁻¹,km/mol]": [[682, 115], [824, 119], [1035, 144], [1238, 117], [2982, 357]], "atoms_Å": "Ga 0.000 0.000 0.000; C -3.511 -1.156 0.987; C -2.099 -1.724 0.956; N -1.060 -0.764 1.242; C -0.946 -0.388 2.632; H -3.627 -0.369 0.238; H -3.747 -0.726 1.962; H -4.248 -1.936 0.781; H -1.915 -2.172 -0.024; H -2.030 -2.549 1.680; H -1.837 0.134 3.006; H -0.795 -1.274 3.265; H -0.093 0.274 2.776; C -1.109 -2.129 -2.969; C -1.324 -0.715 -2.448; N -0.173 -0.132 -1.798; C 0.876 0.275 -2.697; H -0.854 -2.806 -2.150; H -0.300 -2.168 -3.700; H -2.013 -2.504 -3.455; H -2.167 -0.714 -1.752; H -1.627 -0.067 -3.284; H 1.321 -0.565 -3.246; H 0.505 0.993 -3.441; H 1.689 0.760 -2.152; O 1.325 0.970 0.704; H 1.829 1.477 0.069"}}, {"species": "HNEtMe", "name": "ethylmethylamine", "formula": "C3H9N", "smiles": "CCNC", "spin": "singlet"}], "run_times": ["search over shapes, conformers and spins, with the learned potential OrbMol-v2, 4 runs (3 to 37 atoms): 13 to 714 s each on 4 vCPUs (AMD EPYC).", "PBE0-D3(BJ) relaxations and vibrations, in the DFT code, 2 runs (27 to 37 atoms): 245 to 418 s each on 16 vCPUs (AMD EPYC).", "single points in four functionals, with PBE0's charges and bond orders, in the DFT code, 3 runs (27 to 40 atoms): 115 to 272 s each on 16 vCPUs (AMD EPYC).", "PBE0-D3(BJ) relaxations and vibrations, in the DFT code, 2 runs (3 to 13 atoms): 7 to 25 s each on 4 vCPUs (AMD EPYC).", "single points in four functionals, with PBE0's charges and bond orders, in the DFT code, 2 runs (3 to 13 atoms): 13 to 39 s each on 4 vCPUs (AMD EPYC).", "CCSD(T) in a triple-zeta basis, and MP2 in a quadruple-zeta one, in the DFT code, 3 runs (27 to 40 atoms): 36 to 97 s each on one H200.", "CCSD(T) in a triple-zeta basis, and MP2 in a quadruple-zeta one, in the DFT code (3 atoms): 3 s on 4 vCPUs (AMD EPYC).", "CCSD(T) in a triple-zeta basis, and MP2 in a quadruple-zeta one, in the DFT code (13 atoms): 26 s on 8 vCPUs (AMD EPYC).", "search for the saddle point, with the learned potential OrbMol-v2 (40 atoms): 2,151 s on 4 vCPUs (AMD EPYC).", "PBE0-D3(BJ) saddle search and vibrations, in the DFT code (40 atoms): 348 s on 16 vCPUs (AMD EPYC)."]}